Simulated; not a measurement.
{"formula": "ThCuAsO", "space_group": "P4/nmm", "property": "orbital make-up of the electronic states", "method": {"name": "r²SCAN, with Löwdin's projections of the states", "program": "our DFT code", "known_error": "In our tests on 61 crystals, our DFT code and VASP agreed within 0.05 eV on a centre and 1 point on a share nine times in ten, but another choice of orbitals often changes a share by 10 to 60% of itself, and typically moves a centre by 0.1 eV, or by 0.3 for an early metal's d and 0.7 for a metal's p."}, "notes": ["Our DFT code projects the states on free atoms' orbitals, made orthogonal by Löwdin's method, and our own script averages over energy, so counts and shares are approximate.", "A shell's centre is the mean energy of the middle 80% of its filled states, over all its element's atoms, and its marks are the means around their 10% and 90% points. Its count includes its share of the bonds, so a formally empty shell has one too.", "What a shell has below the lowest energy that is counted, as in the 2s bands of N, O and F, is left out, so its count can be short.", "Energies are from the Fermi level, and states are counted down to −12 eV, or −17 for As 4s. A shell may have gaps between its marks, so its centre is a mean and needn't be a level. Weight in a distant band can pull a mark far out, and the centre too.", "Densities of states are of both spins, and are converged to about 5%, except beside narrow peaks and in dips. Those at the Fermi level are averaged over about 0.1 eV, so beside a steep edge they take in its tail.", "The rest of the states lies in shells that aren't named, such as most elements' outer s, or in no orbital, as between the atoms. Most metals' empty p shells aren't projected on, so their neighbours' counts and shares take in part of that weight.", "The d shell of Th is wide enough to take in part of the neighbours' states, so its weight in the filled states and at the Fermi level can be too high.", "The f shell of Th is empty in the free atom, so its count is mixed in from other states, and its weight in the filled states and at the Fermi level depends much on the projection.", "These states are calculated without spin–orbit coupling, which would split Th 5f and Th 6d.", "The remaining notes are on the crystal's structure and ground state.", "r²SCAN puts Cu's and Ag's filled d levels too high, so such a compound's gap is typically 0.6 to 1.1 eV too narrow, and can close."], "structure": {"origin_choice": 2, "cell": {"a": 3.964, "c": 8.459}, "sites": [["Th", "2c", 0.25, 0.25, 0.3395], ["Cu", "2a", 0.75, 0.25, 0], ["As", "2c", 0.25, 0.25, 0.8241], ["O", "2b", 0.75, 0.25, 0.5]], "relaxed_in": "r²SCAN", "starting_structure": "a calculated one from the Open Quantum Materials Database"}, "values": {"filled_shells": {"Th 6d": {"electrons_per_atom": 1.8, "centre_eV": -5.07, "lower_mark_eV": -8.6, "upper_mark_eV": -1.4}, "Th 5f": {"electrons_per_atom": 0.7, "centre_eV": -3.72, "lower_mark_eV": -6.4, "upper_mark_eV": -1.0}, "Cu 3d": {"electrons_per_atom": 9.7, "centre_eV": -3.38, "lower_mark_eV": -4.5, "upper_mark_eV": -1.9}, "As 4s": {"electrons_per_atom": 1.5, "centre_eV": -11.76, "lower_mark_eV": -12.4, "upper_mark_eV": -8.2}, "As 4p": {"electrons_per_atom": 4.0, "centre_eV": -3.62, "lower_mark_eV": -6.1, "upper_mark_eV": -1.2}, "O 2p": {"electrons_per_atom": 4.6, "centre_eV": -5.78, "lower_mark_eV": -6.8, "upper_mark_eV": -4.3}}, "states_at_the_fermi_level_per_eV_per_atom": 0.03, "mean_states_per_eV_per_atom_in_ranges_from_the_fermi_level": {"−1.5 to 0 eV": 0.29, "−0.3 to 0 eV": 0.033, "0 to 0.3 eV": 0.029, "0 to 1.5 eV": 0.29}, "shares_at_the_fermi_level_percent": {"As 4p": 35, "Th 6d": 19, "Th 5f": 19, "Cu 3d": 17, "O 2p": 3, "the rest": 7}, "states_at_the_fermi_level_per_eV_per_atom_of_its_element": {"Th 6d": 0.023, "Th 5f": 0.022, "Cu 3d": 0.02, "As 4s": 0.0, "As 4p": 0.042, "O 2p": 0.003}}, "ground_state": {"method": "r²SCAN", "program": "our DFT code", "energy_above_hull_meV_per_atom": 0, "magnetic_order": "none"}, "notes_on_the_results": {"notes": ["Within 1.5 eV of the Fermi level the density of states, per eV and atom and averaged over about 0.1 eV, is highest (0.93) at the upper end of that range. Within 1.5 eV of the Fermi level it is lowest (0.021) at −0.05 eV."]}, "run_times": {"this_property": ["Our DFT code, r²SCAN single point with density of states (8 atoms, 405 k-points, 2,312-point k-mesh for the density of states): 12 s on 16 vCPUs (AMD EPYC)."]}}